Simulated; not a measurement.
{"defect": "F in place of N", "passivant": "H", "place": "6.0 Å into the Al₀.₂₅Ga₀.₇₅N from interface 1, the metal face, (0001), of Al₀.₂₅Ga₀.₇₅N under Si₃N₄", "stack": "Si₃N₄ on the polar faces of Al₀.₂₅Ga₀.₇₅N", "series": ["H beside F on the N site of Al₀.₂₅Ga₀.₇₅N in a stack of Si₃N₄ on the polar faces of Al₀.₂₅Ga₀.₇₅N, by its depth at interface 1, the metal face, (0001), of Al₀.₂₅Ga₀.₇₅N under Si₃N₄"], "model": "The clean cell has 292 atoms and is 11.5 × 11.5 Å in the plane. It repeats 12 Å of Al₀.₂₅Ga₀.₇₅N and 11 Å of amorphous Si₃N₄, with no vacuum. In the plane the Al₀.₂₅Ga₀.₇₅N has r²SCAN's lattice constant of GaN (a = 3.184 Å). About a quarter of each plane's cations are Al, at random, but its band edges are an ordered alloy's. The film is one small network of about 3.0 g/cm³, which stands in for the glass. 10% of its atoms are H, which its band edges and permittivity leave out. Interface 1 has ten Ga–N and three Al–N bonds to the film. Interface 2 has seven N–Si bonds to the film, with three threefold N atoms left unbonded to it. Both faces' bonding was chosen by counting electrons, to fill every bond and to offset the crystal's polarisation. In r²SCAN the highest filled level, which lies mostly on N in the film, is 0.5 eV over the channel's valence edge. The cell has one twofold N atom, five fourfold N atoms and one fivefold Si atom. The cell has the bonds of a model of Si₃N₄ on the polar faces of GaN. That is one of 48 networks that were annealed by switching bonds under a model of springs, with 21 H atoms on chosen sorts of site. The learned potential PET-MAD relaxed the lowest, and r²SCAN chose among eight for a low energy, a clean gap, a small field in the channel and a usual density. The cell was aged until 47 anneals and pushes with PET-MAD proposed nothing that r²SCAN put 0.01 eV lower. r²SCAN then relaxed its atoms and its period. A real interface has many local structures, and this is only one.", "method": "Plane-wave PAW DFT in our DFT code, with waves that fade out about a cutoff of 510 eV and end at 561, the one k-point (¼, ¼, ¼) and 0.01 eV of Gaussian smearing. The meta-GGA r²SCAN and the screened hybrid HSE06 each relaxed all the atoms, at a fixed lattice. The learned potential PET-MAD, which knows no charge, relaxed 48 starts of the bare defect and 78 with the passivant, and proposed their forms. Rough neutral single points, and then the relaxed states' orbitals, suggested which charges could be stable with the Fermi level between about 0.0 and 4.0 eV on HSE06's scale below. No charge past ±4 was tried, nor past ±2 in a cell that differs from the clean one only by an O atom or an added H. r²SCAN relaxed the likeliest forms, and any that were built by rule, with the charge +2, +1 or 0 when bare and +3, +2, +1, 0 or −1 with the passivant. In each charge that the bare defect or the passivated one held, it also relaxed any new form among the lowest two that another learned potential found from those forms and 32 or more distortions. For the bare and the passivated defect that search had two rounds, whose starts and forms are counted together, repeats included. The second had more and other distortions, and handed up to twice as many forms to r²SCAN. HSE06 relaxed the lowest of them, and further starts. Each charge's lowest state was then solved again with a free spin and a search for lower electronic states. A charge counts only if it stays at the defect, and its periodic images are removed by this study's own solution of Komsa and Pasquarello's model for layered dielectrics. The single points are only of the charges that HSE06 holds. So small a cell can't show a shallow level. A layer's band edges are calculated apart, in the same functional on a k-mesh, and lined up by the potential at its inner atoms. They are the bulk material's, and lack a thin layer's confinement, though a monolayer's are those of the lone sheet. A crystal's have r²SCAN's shift from spin–orbit coupling, which nothing else has, and a glass's lie in the tails of its bands. No energy has vibrations or temperature.", "known_errors": "Against 10 measured activation energies of H₂'s reaction with dangling bonds and of the H's loss, with zero-point terms, HSE06 was 0.35 eV off on average (16% of their size). That missed our marks, but beat predicting no change between like cases. The others' mean misses were: HISS 0.36 eV (17%), r²SCAN 0.39 eV (18%). At the Si and Ge of a channel, its barriers counted from H₂ in the gas were on average 0.33 eV too low (21%), and its energies to free an H atom 0.48 eV too high (18%). Some of the measured barriers count from H₂ dissolved in the oxide, which could move that first error by 0.1 eV (6%) either way. Those are all in Si, SiGe, SiC or SiO₂, and no other material's, passivant's or step's energy was checked. r²SCAN's anharmonic X–H stretches were on average 2.6% from 12 measured ones, some of them on free surfaces. That failed our check, as it did no better between like cases than predicting no change. Against 10 measured levels of dangling bonds at Si and SiC under SiO₂, HSE06 was 0.58 eV off on average (28% of the gap). That failed our check, as it did no better between like cases than predicting no change. On Si its +1/0 levels were on average 0.31 eV too low (28%), and its 0/−1 levels 0.13 eV too high (12%). On SiC those of a C adatom over a second-layer C, which may not be the measured centre, were 2.01 eV too high (62%). On the hollow site, which was tried afterwards, its +1/0 level was 0.43 eV too low (13%), and its 0/−1 level 0.92 eV too high (28%). Against 46 measured levels of main-group defects in bulk crystals, placed in the middle of such stacks' channels, HSE06 gave a value for 43, and was 0.13 eV off on average (7% of the gap). That missed our marks, but beat predicting no change between like cases. Against 24 measured levels of transition metals placed likewise, HSE06 was 0.18 eV off on average (13% of the gap). That passed our check. Against 9 measured levels in insulators, which are less surely assigned, HSE06 gave a value for 7, and was 0.54 eV off on average (8% of the insulator's calculated gap), mostly too low. That missed our marks, but beat predicting no change between like cases. Against 36 measured valence offsets at insulators, HSE06 was 0.73 eV off on average (36% of their size), mostly too low. That missed our marks, but beat predicting no change between like cases. HSE06's isotropic hyperfine couplings were a median of 22% from 9 measured ones. That missed our marks, but beat predicting no change between like cases. This stack's HSE06 barrier for holes from Al₀.₂₅Ga₀.₇₅N into amorphous Si₃N₄, at its (0001) face, is 0.83 eV (19% of the latter layer's calculated gap) under one laboratory's measurement. This stack's HSE06 barrier for electrons from Al₀.₂₅Ga₀.₇₅N into amorphous Si₃N₄, at its (0001) face, is 0.70 eV (94%) over one laboratory's measurement. At the nitride's K centre (a dangling bond on Si with three N behind it), HSE06 had the neutral's spin on that Si, as measured, at 6 of 6 sites, and the measured negative U at 2 of 6 sites (with no value at 1). The mean of its two levels was 1.22 eV too low (27% of the gap). This is no independent check. A 4×4 k-mesh moved r²SCAN's formation energies of seven defects by up to 0.03 eV (about 1%) in a stack on Si that is 12 Å wide, and a Si vacancy's by 0.18 eV (about 5%) in one of 11 Å. The search for forms had one round unless the method says two, and it can miss a lower one, above all in a glass. After one round, a harder search put some charge over 0.1 eV lower in r²SCAN in 18 of 70 random defects, by 0.55 eV on average (19% of those formation energies) and up to 1.3. After two, a third round did so in 8 of 50 others, by 0.47 eV on average (23% of those formation energies) and up to 1.0. A state with fewer than two unpaired electrons had our DFT code's light search for lower electronic states, and its standard one lowered none of 180 such states. In 139 defects, VASP's r²SCAN levels on the same structures differed by 0.02 eV on average (0.8% of the first layer's HSE06 gap). In 73 cases drawn at random, a wider search from another seed found a passivated form over 0.1 eV lower in r²SCAN for 21, by up to 3.44 eV (74% of its binding energy). In 69 cases, VASP's r²SCAN binding energy on the same structures differed by 0.03 eV on average (0.5%).", "notes": ["The lone interstitial: In HSE06's charge +1 it brings the new bonds N5–Al50 and N65–H293. In HSE06's charge −1 it brings the new bonds Al50–H293, Al51–H293 and Al56–H293.", "In HSE06 the valence band of amorphous Si₃N₄ reaches into the gap of Al₀.₂₅Ga₀.₇₅N, to 0.83 eV, so a level or a Fermi level under that lies in that band.", "With the passivant: At a level outside the gap of Al₀.₂₅Ga₀.₇₅N, one of the two charges would in time give its carrier to those bands. It stays at the defect here, since this thin cell's gap is wider or its own atoms hold it."], "conventions": "Edges, levels and orbitals count from each functional's own valence edge of Al₀.₂₅Ga₀.₇₅N, where that layer comes nearest to the bare defect, though a lone interstitial inside that layer counts from the edge at its own place. A built-in field makes that edge vary with depth, which moves any energy that changes the charge. A binding energy is what it takes to remove the passivant, and a reaction energy is negative where passivation gives energy off. An energy at an edge or at mid-gap has the Fermi level there in Al₀.₂₅Ga₀.₇₅N, and each defect in its lowest held charge. Atoms keep their numbers in the clean stack, added ones follow those, and z runs across the layers. Each near atom is at its periodic image nearest the defect, so a bond may cross the cell's edge. An IAO charge is an atom's charge in our DFT code's intrinsic atomic orbitals.", "band_edges_eV": {"HSE06": {"Al₀.₂₅Ga₀.₇₅N": {"valence": 0.0, "conduction": 3.72}, "amorphous Si₃N₄": {"valence": 0.83, "conduction": 5.27}}, "HISS": {"Al₀.₂₅Ga₀.₇₅N": {"valence": 0.0, "conduction": 4.6}, "amorphous Si₃N₄": {"valence": 0.76, "conduction": 6.03}}, "TASK": {"Al₀.₂₅Ga₀.₇₅N": {"valence": 0.0, "conduction": 3.68}, "amorphous Si₃N₄": {"valence": 0.93, "conduction": 5.44}}, "r²SCAN": {"Al₀.₂₅Ga₀.₇₅N": {"valence": 0.0, "conduction": 2.9}, "amorphous Si₃N₄": {"valence": 0.88, "conduction": 4.43}}, "G₀W₀ from HSE06, in the bulk crystal, on HSE06's scale, with no like correction to the defect's levels": {"known_error": "G₀W₀'s edges aren't shown to be better than the hybrids'. It has no vertex terms or vibrations, its gap of Si is 1.41 eV, or 26% over the 1.12 measured at room temperature, and a start from r²SCAN made seven crystals' gaps 6 to 15% narrower.", "Al₀.₂₅Ga₀.₇₅N": {"valence": -0.83, "conduction": 3.66}}}, "binding_energy_eV": {"against a free H atom": {"with both in charge +2": {"HSE06": 1.0, "HISS": 0.99, "r²SCAN": 1.02}, "with both in charge +1": {"HSE06": 2.85, "HISS": 3.01, "r²SCAN": 2.94}, "with both in charge 0": {"HSE06": 1.16, "HISS": 1.22, "r²SCAN": 1.33}, "at the valence edge": {"HSE06": 3.42, "HISS": 3.88, "r²SCAN": 2.84}, "at mid-gap": {"HSE06": 2.0, "HISS": 2.11, "r²SCAN": 2.28}, "at the conduction edge": {"HSE06": 1.64, "HISS": 2.21, "r²SCAN": 1.73}}, "against interstitial H, as found at one place 5.8 Å into the Al₀.₂₅Ga₀.₇₅N": {"at the valence edge, where HSE06 gives that the charge +1": {"HSE06": -0.61, "r²SCAN": -0.6}, "at mid-gap, where HSE06 gives that the charge +1": {"HSE06": -0.16, "r²SCAN": 0.29}, "at the conduction edge, where HSE06 gives that the charge −1": {"HSE06": 0.4, "r²SCAN": 0.67}}}, "reaction_energy_at_mid-gap_eV": {"exchanging atoms with H₂ molecules": {"HSE06": 0.26, "HISS": 0.15, "r²SCAN": 0.05}}, "effect on the gap of Al₀.₂₅Ga₀.₇₅N": {"bare, it has a deep level in the gap; with the passivant, it has a deep level in the gap": ["HSE06", "HISS", "TASK", "r²SCAN"]}, "lowest_held_charges_as_the_Fermi_level_rises_through_that_gap": {"bare": {"HSE06": ["+2", "0"], "HISS": ["+2", "0"], "TASK": ["+2", "0"], "r²SCAN": ["+2", "0"]}, "passivated": {"HSE06": ["+3", "+1", "−1"], "HISS": ["+3", "+1", "−1"], "TASK": ["+3", "+1", "−1"], "r²SCAN": ["+3", "+1"]}}, "charge_transition_levels_eV": {"bare": {"+2/+1, which are never the lowest together in HSE06": {"HSE06": 2.71, "HISS": 3.2, "TASK": 2.52, "r²SCAN": 2.11}, "+2/0": {"HSE06": 2.48, "HISS": 2.95, "TASK": 2.21, "r²SCAN": 1.9}, "+1/0, which are never the lowest together in HSE06": {"HSE06": 2.24, "HISS": 2.7, "TASK": 1.9, "r²SCAN": 1.69}}, "passivated": {"+3/+2, which are never the lowest together in HSE06": {"HSE06": 2.42, "HISS": 2.89, "TASK": 2.22, "r²SCAN": 1.82}, "+3/+1": {"HSE06": 1.64, "HISS": 2.04, "TASK": 1.13, "r²SCAN": 1.0}, "+2/+1, which are never the lowest together in HSE06": {"HSE06": 0.86, "HISS": 1.18, "TASK": 0.03, "r²SCAN": 0.19}, "+1/0, which are never the lowest together in HSE06": {"HSE06": 3.94, "HISS": 4.49, "TASK": 3.68, "r²SCAN": 3.29}, "+1/−1": {"HSE06": 3.59, "HISS": 4.05, "TASK": 3.35, "r²SCAN": 3.03}, "0/−1, which are never the lowest together in HSE06": {"HSE06": 3.24, "HISS": 3.61, "TASK": 3.01, "r²SCAN": 2.76}}}, "agreement_of_the_functionals": {"spread_of_the_binding_energy_at_mid-gap": "0.28 eV, or 14% of HSE06's binding energy", "all_give_the_reaction_with_the_elements_one_sign": true}, "bare_at_mid-gap_in_HSE06": [{"charge": "+2", "net_spin_moment_mu_B": 0, "atoms": [{"atom": "F293", "bonds_angstrom": {"Al88": 1.976, "Al81": 1.999}, "bond_angles_degrees": [122.4], "iao_charge": -0.46}], "new_bonds_angstrom": {"Al81–F293": 2.0, "Al88–F293": 1.98}, "largest_move_of_a_host_atom_angstrom": {"within 5 Å": 0.4, "beyond": 0.1}, "included_correction_for_periodic_images_eV": 0.45}], "passivated_in_HSE06": [{"charge": "+3", "net_spin_moment_mu_B": 0, "atoms": [{"atom": "F293", "bonds_angstrom": {"Al81": 1.946, "Al88": 2.01}, "bond_angles_degrees": [122.9], "iao_charge": -0.46}, {"atom": "H294", "bonds_angstrom": {"N65": 1.008}, "iao_charge": 0.25}, {"atom": "Al50", "bonds_angstrom": {"N33": 1.877, "N38": 1.877, "N36": 1.878, "N5": 1.913}, "bond_angles_degrees": [94.9, 96.9, 97.2, 117.2, 119.6, 119.6], "iao_charge": 1.07, "iao_charge_in_the_clean_stack": 1.08}, {"atom": "N65", "bonds_angstrom": {"H294": 1.008, "Al81": 1.856, "Ga78": 1.974, "Ga83": 1.978}, "bond_angles_degrees": [96.1, 106.4, 109.0, 112.6, 113.2, 118.4], "iao_charge": -0.86, "iao_charge_in_the_clean_stack": -0.96}], "new_bonds_angstrom": {"N5–Al50": 1.91, "N65–H294": 1.01, "Al81–F293": 1.95, "Al88–F293": 2.01}, "broken_bonds_angstrom": {"Al50–N65": 3.01}, "largest_move_of_a_host_atom_angstrom": {"within 5 Å": 0.82, "beyond": 0.17}, "included_correction_for_periodic_images_eV": 0.91}, {"charge": "+2", "net_spin_moment_mu_B": 1, "atoms": [{"atom": "F293", "bonds_angstrom": {"Al81": 1.843, "Al88": 1.855}, "bond_angles_degrees": [141.8], "iao_charge": -0.46}, {"atom": "H294", "bonds_angstrom": {"N65": 1.007}, "iao_charge": 0.25}, {"atom": "Al50", "bonds_angstrom": {"N36": 1.878, "N33": 1.88, "N38": 1.891, "N5": 1.917}, "bond_angles_degrees": [94.2, 96.6, 96.9, 118.1, 118.1, 120.7], "iao_charge": 1.06, "iao_charge_in_the_clean_stack": 1.08}, {"atom": "N65", "bonds_angstrom": {"H294": 1.007, "Al81": 1.862, "Ga83": 1.953, "Ga78": 1.975}, "bond_angles_degrees": [97.0, 103.1, 109.0, 114.4, 116.0, 116.2], "iao_charge": -0.86, "iao_charge_in_the_clean_stack": -0.96}], "new_bonds_angstrom": {"N5–Al50": 1.92, "N65–H294": 1.01, "Al81–F293": 1.84, "Al88–F293": 1.85}, "broken_bonds_angstrom": {"Al50–N65": 3.0}, "largest_move_of_a_host_atom_angstrom": {"within 5 Å": 0.79, "beyond": 0.16}, "hirshfeld_spins": {"Ga89": 0.23, "Ga48": 0.21, "F293": 0.09, "N44": 0.07}, "hyperfine_couplings_MHz": [{"atom": "F293", "isotope": "F-19", "isotropic": 1237.0, "principal_values": [1134.9, 1143.8, 1432.1]}, {"atom": "Ga48", "isotope": "Ga-69", "isotropic": 744.3, "principal_values": [687.2, 688.8, 856.8]}, {"atom": "Ga89", "isotope": "Ga-69", "isotropic": 708.8, "principal_values": [648.2, 650.1, 828.0]}, {"atom": "N44", "isotope": "N-14", "isotropic": 25.3, "principal_values": [21.6, 21.7, 32.7]}], "localised_orbitals": [{"eV": 1.36, "spin": "up", "filling": 1.0, "share_on_the_near_atoms": 0.58, "largest_shares": {"Ga89": 0.2, "Ga48": 0.2, "F293": 0.12, "N44": 0.08}}, {"eV": 2.89, "spin": "down", "filling": 0.0, "share_on_the_near_atoms": 0.55, "largest_shares": {"Ga89": 0.18, "Ga48": 0.17, "F293": 0.11, "N44": 0.06}}], "included_correction_for_periodic_images_eV": 0.4}, {"charge": "+1", "net_spin_moment_mu_B": 0, "atoms": [{"atom": "F293", "bonds_angstrom": {"Al88": 1.802, "Al81": 1.816}, "bond_angles_degrees": [153.3], "iao_charge": -0.49}, {"atom": "H294", "bonds_angstrom": {"Ga89": 1.691, "Ga48": 1.703}, "bond_angles_degrees": [157.3], "iao_charge": -0.17}], "new_bonds_angstrom": {"Ga48–H294": 1.7, "Al81–F293": 1.82, "Al88–F293": 1.8, "Ga89–H294": 1.69}, "largest_move_of_a_host_atom_angstrom": {"within 5 Å": 0.29, "beyond": 0.14}, "included_correction_for_periodic_images_eV": 0.11, "near_atoms_angstrom": {"F293": [0.44, -0.52, 0.57], "H294": [-0.73, 0.66, -0.44], "Ga48": [-0.21, 0.19, -1.99], "Al81": [1.89, 0.54, 0.82], "Al88": [-0.55, -2.0, 0.87], "Ga89": [-1.62, 1.51, 0.72], "N36": [1.61, 0.58, -2.37], "N43": [-0.6, -1.64, -2.45], "N65": [3.01, -0.73, 0.08], "N62": [0.74, -3.09, 0.15], "N96": [1.69, 0.56, 2.66], "Ga108": [-0.1, 0.05, 3.25], "N103": [-0.56, -1.8, 2.71], "N44": [-1.55, 1.4, -2.63], "N75": [-1.05, 3.2, 0.08], "N73": [-3.3, 0.85, 0.11], "Ga78": [2.52, -2.52, 0.76], "Ga60": [-1.05, 3.16, -1.89], "Ga58": [-3.27, 0.84, -1.84]}}, {"charge": "0", "net_spin_moment_mu_B": 1, "atoms": [{"atom": "F293", "bonds_angstrom": {"Al88": 1.774, "Al81": 1.784}, "bond_angles_degrees": [157.6], "iao_charge": -0.49}, {"atom": "H294", "bonds_angstrom": {"Ga48": 1.598, "Ga89": 1.795}, "bond_angles_degrees": [158.6], "iao_charge": -0.14}, {"atom": "Ga89", "bonds_angstrom": {"H294": 1.795, "N75": 1.967, "N73": 1.969, "N104": 1.979}, "bond_angles_degrees": [89.2, 95.8, 108.1, 109.9, 111.8, 138.1], "iao_charge": 0.55, "iao_charge_in_the_clean_stack": 0.85}], "new_bonds_angstrom": {"Ga48–H294": 1.6, "Al81–F293": 1.78, "Al88–F293": 1.77, "Ga89–H294": 1.8}, "largest_move_of_a_host_atom_angstrom": {"within 5 Å": 0.26, "beyond": 0.16}, "hirshfeld_spins": {"Ga89": 0.28, "Ga48": 0.1, "N104": 0.1}, "hyperfine_couplings_MHz": [{"atom": "Ga89", "isotope": "Ga-69", "isotropic": 2252.9, "principal_values": [2184.7, 2192.9, 2381.2]}, {"atom": "Ga48", "isotope": "Ga-69", "isotropic": 861.2, "principal_values": [824.3, 825.0, 934.3]}, {"atom": "F293", "isotope": "F-19", "isotropic": 126.4, "principal_values": [72.9, 78.5, 227.8]}, {"atom": "N104", "isotope": "N-14", "isotropic": 77.0, "principal_values": [72.9, 73.3, 84.6]}], "localised_orbitals": [{"eV": 3.36, "spin": "up", "filling": 1.0, "share_on_the_near_atoms": 0.69, "largest_shares": {"Ga89": 0.24, "H294": 0.12, "N104": 0.1, "Ga48": 0.06}}], "included_correction_for_periodic_images_eV": 0.0}, {"charge": "−1", "net_spin_moment_mu_B": 0, "atoms": [{"atom": "F293", "bonds_angstrom": {"Al81": 1.736, "Al88": 1.807}, "bond_angles_degrees": [167.1], "iao_charge": -0.49}, {"atom": "H294", "bonds_angstrom": {"Ga89": 1.548}, "iao_charge": -0.15}, {"atom": "Ga28", "bonds_angstrom": {"N2": 2.019, "N10": 2.039, "N3": 2.131, "Ga48": 2.474}, "bond_angles_degrees": [86.1, 101.7, 108.6, 109.4, 121.6, 126.8], "iao_charge": 0.43, "iao_charge_in_the_clean_stack": 0.83}, {"atom": "N43", "bonds_angstrom": {"Ga48": 1.885, "Ga55": 1.904, "Ga47": 1.919, "Al88": 1.965}, "bond_angles_degrees": [92.8, 96.6, 110.4, 112.5, 116.0, 127.6], "iao_charge": -0.92, "iao_charge_in_the_clean_stack": -0.85}], "new_bonds_angstrom": {"Ga28–Ga48": 2.47, "N43–Al88": 1.97, "Al81–F293": 1.74, "Al88–F293": 1.81, "Ga89–H294": 1.55}, "broken_bonds_angstrom": {"Ga28–N43": 3.03}, "largest_move_of_a_host_atom_angstrom": {"within 5 Å": 1.08, "beyond": 0.31}, "localised_orbitals": [{"eV": 1.79, "spin": "both", "filling": 1.0, "share_on_the_near_atoms": 0.39, "largest_shares": {"Ga28": 0.27, "N43": 0.16, "Ga48": 0.13, "N3": 0.09}}], "included_correction_for_periodic_images_eV": 0.07}], "hydrogen's_vibrations_in_r²SCAN": {"charge": "+1", "harmonic_modes_of_its_H_with_all_other_atoms_held_per_cm": [565, 1239, 1683], "their_zero_point_energy_eV": {"H": 0.216, "D": 0.153}}, "higher_forms_with_the_passivant": {"charge +3": {"r²SCAN": [{"eV_higher": 0.81, "net_spin_moment_mu_B": 0, "new_bonds_angstrom": {"Al81–F293": 2.01, "Al88–F293": 1.93, "N103–H294": 1.02, "Ga107–H294": 1.94}, "broken_bonds_angstrom": {"N103–Ga107": 2.93}}, {"eV_higher": 0.9, "net_spin_moment_mu_B": 0, "new_bonds_angstrom": {"N5–Al50": 2.16, "N33–H294": 1.04, "Al50–H294": 1.9, "Al81–F293": 2.02, "Al88–F293": 1.98}}, {"eV_higher": 0.94, "net_spin_moment_mu_B": 0, "new_bonds_angstrom": {"N33–H294": 1.02, "Al81–F293": 2.01, "Al88–F293": 1.98}}, {"eV_higher": 1.16, "net_spin_moment_mu_B": 0, "new_bonds_angstrom": {"N62–H294": 1.02, "Ga78–H294": 1.9, "Al81–F293": 1.99, "Al88–F293": 1.92}, "broken_bonds_angstrom": {"N62–Ga78": 2.6}}]}, "charge +1": {"r²SCAN": [{"eV_higher": 0.41, "net_spin_moment_mu_B": 0, "new_bonds_angstrom": {"Ga48–F293": 2.02, "Al81–H294": 1.75, "Al88–F293": 1.77, "Ga89–H294": 1.64}}, {"eV_higher": 0.46, "net_spin_moment_mu_B": 0, "new_bonds_angstrom": {"Ga48–H294": 1.67, "Al81–H294": 1.71, "Al88–F293": 1.75, "Ga89–F293": 1.99}}, {"eV_higher": 1.22, "net_spin_moment_mu_B": 0, "new_bonds_angstrom": {"N5–Al50": 1.93, "Ga48–Ga89": 2.7, "N65–H294": 1.01, "Al81–F293": 1.79, "Al88–F293": 1.8}, "broken_bonds_angstrom": {"Al50–N65": 2.96}}, {"eV_higher": 2.0, "net_spin_moment_mu_B": 0, "new_bonds_angstrom": {"Ga48–Ga89": 2.69, "N62–H294": 1.02, "Ga76–H294": 1.94, "Al81–F293": 1.84, "Al88–F293": 1.77}}, {"eV_higher": 2.23, "net_spin_moment_mu_B": 0, "new_bonds_angstrom": {"Ga48–Ga89": 2.69, "Al81–F293": 1.78, "Al88–F293": 1.8, "N96–H294": 1.02, "Ga110–H294": 1.88}, "broken_bonds_angstrom": {"N96–Ga110": 2.41}}]}, "charge 0": {"r²SCAN": [{"eV_higher": 1.64, "net_spin_moment_mu_B": 1, "new_bonds_angstrom": {"Ga48–Ga89": 2.71, "N65–H294": 1.07, "Ga78–H294": 1.8, "Al81–F293": 1.82, "Al88–F293": 1.8}, "broken_bonds_angstrom": {"N65–Ga78": 2.86}}]}, "charge −1": {"r²SCAN": [{"eV_higher": 0.55, "net_spin_moment_mu_B": 0, "new_bonds_angstrom": {"Ga48–H294": 1.57, "Al81–F293": 1.79, "Al88–F293": 1.82}}, {"eV_higher": 0.63, "net_spin_moment_mu_B": 0, "new_bonds_angstrom": {"Ga48–H294": 1.57, "Al81–F293": 1.82, "Al88–F293": 1.76}}, {"eV_higher": 1.13, "net_spin_moment_mu_B": 0, "new_bonds_angstrom": {"Ga48–F293": 2.1, "Ga48–H294": 1.63, "Al81–Ga89": 2.77, "Al81–H294": 1.79, "Al88–F293": 1.77}}]}}, "run_times": ["r²SCAN relaxation in our DFT code, 25 runs (292 to 293 atoms): 58 to 549 s each on 16 vCPUs (AMD EPYC, Intel Xeon).", "search of the defect's forms with the learned potential PET-MAD, 6 runs (292 to 293 atoms): 234 to 701 s each on 16 vCPUs (AMD EPYC, Intel Xeon).", "r²SCAN single point with a search for lower states in our DFT code, 4 runs (292 to 293 atoms): 136 to 545 s each on 16 vCPUs (AMD EPYC, Intel Xeon).", "r²SCAN rough single points on the proposed forms in our DFT code, 18 runs (292 to 293 atoms): 68 to 300 s each on 16 vCPUs (AMD EPYC, AMD EPYC 9755, Intel Xeon, Intel Xeon 6975P-C, Intel Xeon Platinum 8259CL).", "r²SCAN relaxation in our DFT code, 54 runs (292 to 293 atoms): 11 to 39 s each on one H100.", "relaxations with a learned potential, and not DFT, 21 runs (292 to 293 atoms): 7 to 20 s each on one shared H100.", "r²SCAN single point with a search for lower states in our DFT code, 9 runs (292 to 293 atoms): 12 to 22 s each on one H100.", "HSE06 relaxation in our DFT code (292 atoms): 342 s on 16 vCPUs (AMD EPYC).", "HSE06 single point with a search for lower states in our DFT code, 4 runs (292 to 293 atoms): 33 to 58 s each on one H200.", "HSE06 relaxation in our DFT code, 8 runs (292 to 293 atoms): 17 to 31 s each on one H100.", "HSE06 single point with a search for lower states in our DFT code, 8 runs (292 to 293 atoms): 36 to 71 s each on one H100.", "HISS single point with a search for lower states in our DFT code, 8 runs (292 to 293 atoms): 50 to 90 s each on one H100.", "HISS single point with a search for lower states in our DFT code (292 atoms): 59 s on one H200.", "TASK single point with a search for lower states in our DFT code, 8 runs (292 to 293 atoms): 13 to 24 s each on one H100.", "TASK single point with a search for lower states in our DFT code (292 atoms): 134 s on 16 vCPUs (AMD EPYC).", "r²SCAN displacements of hydrogen in our DFT code (293 atoms): 216 s on 16 vCPUs (Intel Xeon 6975P-C).", "HSE06 relaxation in our DFT code, 5 runs (293 atoms): 14 to 27 s each on one H200."]}